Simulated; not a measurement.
{"title": "SiHCl₃(g) → SiCl₃* + H*, at the two atoms of one dimer (bare Si and bare Si) on otherwise Cl-covered Si(001)-2×1", "sort": "dissociative adsorption", "process": "epitaxy on Si from the vapour, or its doping, pretreatment or contamination", "equation": "SiHCl₃(g) → SiCl₃* + H*", "surface": "Cl-covered Si(001)-2×1: rows of dimers, eight to a cell. Each dangling bond bears Cl, except at the reacting site. The site is the two atoms of one dimer (Si and Si), which are bare. What it costs to uncover a site isn't counted. In the equation, * marks a group on the surface.", "molecules": ["trichlorosilane"], "series": [{"series": "dissociative adsorption, as the cover of the other sites changes (reaction: SiHCl₃(g) → SiCl₃* + H*; crystal: Si; face: (001)-2×1; at the two atoms of one dimer (bare Si and bare Si))", "what_changes": "the cover of the other sites", "here": "Cl"}, {"series": "dissociative adsorption, as the reaction changes (crystal: Si; face: (001)-2×1; cover of the other sites: Cl; at the two atoms of one dimer (bare Si and bare Si))", "what_changes": "the reaction", "here": "SiHCl₃(g) → SiCl₃* + H*"}, {"series": "dissociative adsorption, as the crystal changes (reaction: SiHCl₃(g) → SiCl₃* + H*; face: (001)-2×1; cover of the other sites: Cl; site: the two atoms of one dimer)", "what_changes": "the crystal", "here": "Si, at the two atoms of one dimer (bare Si and bare Si)"}], "method": {"slab": "The slab has 7 atomic layers, and was built at the bulk's r²SCAN+rVV10 lattice constants. Its lowest two layers are held, as is the underside's ending of H. The top's reconstruction and cover were chosen, and weren't tested against others. For this record DFT relaxed all but the 64 held atoms of the slab's 158 (Si₁₁₂H₃₂Cl₁₄), in a periodic cell of 15.37 by 15.37 Å at 90° (2.36 nm²) that is 27.5 Å high. Any DFT that went into making the slab beforehand, as for its lattice constants, was done in our DFT code, another plane-wave PAW code.", "dft": "Plane-wave PAW DFT in VASP 6.6.1, with a cutoff of 500 eV, the single k-point (0.25, 0.25), Gaussian smearing of 0.02 eV and a dipole correction. Each gas is one molecule in a box, at the same cutoff. The PAW datasets are VASP's Cl_h, H_GW and Si, whose projectors are applied in real space on slabs. Structures were converged on r²SCAN+rVV10's own forces, to 0.03 eV/Å unless a doubt says otherwise, by our optimiser, in which a learned potential only chooses the next point. Each energy is then a single point from a fresh start, with its total moment held at a whole number. Where a closed shell on a slab had orbitals that polarise easily, or a narrow gap, a start with opposed moments was tried too, and a triplet if that won, if the gap was narrow or, in r²SCAN+rVV10, if one atom had filled and empty levels close together. A molecule with a small gap was tried at other total moments. Other methods began from r²SCAN+rVV10's moments, and on a slab kept an open shell's total. The lowest state is given, and that search can miss a lower one. The values in HSE06-D3(BJ), rev-vdW-DF2 and RPBE are such single points on r²SCAN+rVV10's structures, and not those methods' own minima or saddles. RPBE has no dispersion term, so can put a state that dispersion binds, as it does a large adsorbed molecule, far too high. Short launches in RPBE start each run, seed its spins, and print the charges of r²SCAN+rVV10's orbitals, which they then hold still. Their energies and forces, of which VASP can warn, aren't used.", "search": "Paths were searched with the potential PET-MAD (PET-MAD-S 1.6, learned from r²SCAN without spin), with D3(BJ) added. From 2 choices of reacting atoms it relaxed 124 poses with the bonds half made, tried to climb from 9 of them to saddles, and drove the bonds from 26 other starts, and found 10 paths, repeats included. 2 of the lowest paths were then tried in DFT. The record gives one that runs downhill from the gas if there is one, and otherwise the lowest, preferring those without side reactions. Each saddle has a negative curvature in DFT, and was followed down on both sides. A lower path, or another reaction altogether, may exist. Any barrier between the gas and the path's start wasn't searched for in DFT.", "clusters": "A value “on a cluster” is the slab's in HSE06-D3(BJ), plus the named method's less HSE06-D3(BJ)'s on H13Cl3Si10, which is cut from each structure around the reacting atoms, with H on its 12 cut bonds. A gas is its own cluster. Those runs are PySCF's, all-electron and scalar-relativistic (X2C), with density fitting and no counterpoise correction. The functionals are in x2c-TZVPPall with added diffuse functions, and the VV10 and rVV10 terms are evaluated on densities that were converged without them. Whatever the cluster leaves out, such as most of a molecule's binding by dispersion, stays the hybrid's. As a test of the cut, the change from r²SCAN+rVV10 to HSE06-D3(BJ) in the barrier differs by 0.00 eV between cluster and slab, or 0% of that value. In six other cases, ωB97M-V's values on a cluster lay a mean 0.07 eV (6%) from its values on the whole slab in our DFT code, mostly binding more, and 0.19 eV (25%) for one adsorption.", "zero_point_terms": "They are harmonic, from the vibrations of 11 atoms at and around the reacting bonds, with all the others held. Each is for r²SCAN+rVV10's own states, and needn't suit a method whose value is between others. DFT's are from central differences of 0.03 Å, which soften the turning of an X–H, so that a free H₂'s or HF's reads up to about 200i cm⁻¹. "}, "known_errors": ["This sort of step missed our check against measurements. Against 3 measured activation energies of hydrides' and HCl's sticking on Si(001) and Ge(001), with zero-point terms added and the lowest of our mechanisms for each, r²SCAN+rVV10 was off by 0.33 eV on average (98% of their mean size), and too low in each. On the same structures the error was 0.26 eV (77%) in HSE06-D3(BJ), 0.21 eV (62%) in rev-vdW-DF2, 0.19 eV (57%) in RPBE. An apparent activation energy of sticking is only a rough measure of the saddle's energy from the gas. These checks, and any counts of repeated searches, are from calculations in our DFT code, another code. On our DFT code's structures for 81 cases, VASP's barriers and energies differed from that code's by a mean 0.016 eV in r²SCAN+rVV10 (1.4% of their mean size), by 0.009 eV or less in HSE06-D3(BJ) and RPBE (under 1%), and by 0.031 eV in rev-vdW-DF2 (3%). In the 38 quickest of 64 cases that were repeated whole, r²SCAN+rVV10's values differed by a median 0.013 eV (1%). But three of those searches ended with another path or site, and had values up to fourfold, or 1.5 eV, apart.", "In 94 random steps of this kind, a second search with two to four times the tries found a path more than 0.1 eV lower, or one with no barrier, in 6, where barriers averaged 1.0 eV. Six slower ones hadn't ended, and neither search can find a mechanism that wasn't among its routes.", "In our DFT code, a finer k-mesh moved barriers and reaction energies by under 0.01 eV on average (under 1%), and by 0.17 eV at most.", "Energies are electronic ones, extrapolated to no smearing, with no zero-point, thermal or entropy terms and no spin–orbit coupling. They hold for this slab and coverage, and the slab's size wasn't varied for this case."], "reacting_bonds": {"site_and_mechanism": "SiCl₃ goes to a surface Si atom and H to the other", "bonds_to_form": ["Si159–Si12", "H163–Si11"], "bonds_to_break": ["Si159–H163"]}, "outcome": "One saddle was found on the path.", "values": [{"quantity": "barrier", "definition": "The energy of the saddle less that of the adsorbed complex. The path itself starts 0.28 eV above the latter, and no barrier between those two was calculated.", "eV": {"r²SCAN+rVV10": 0.69, "HSE06-D3(BJ)": 0.69, "rev-vdW-DF2": 0.73, "RPBE": 0.91, "ωB97M-V on a cluster": 0.91}, "agreement": "The slab's 3 methods with dispersion span 0.04 eV, or 6% of r²SCAN+rVV10's value.", "zero_point_term_to_add_eV": {"r²SCAN+rVV10": -0.03}}, {"quantity": "saddle's energy from the gas", "definition": "The energy of the saddle less that of the reactants apart. It's negative where the saddle lies below the gas's level.", "eV": {"r²SCAN+rVV10": 0.08, "HSE06-D3(BJ)": -0.08, "rev-vdW-DF2": 0.07, "RPBE": 1.15, "ωB97M-V on a cluster": 0.16}, "agreement": "The slab's 3 methods with dispersion disagree on the sign, and span 0.16 eV. RPBE, without dispersion, has the same sign as r²SCAN+rVV10.", "zero_point_term_to_add_eV": {"r²SCAN+rVV10": -0.02}}, {"quantity": "reverse barrier", "definition": "The energy of the saddle less that of the path's end.", "eV": {"r²SCAN+rVV10": 2.31, "HSE06-D3(BJ)": 2.29, "rev-vdW-DF2": 2.13, "RPBE": 2.08, "ωB97M-V on a cluster": 2.43}, "agreement": "The slab's 3 methods with dispersion span 0.18 eV, or 8% of r²SCAN+rVV10's value.", "zero_point_term_to_add_eV": {"r²SCAN+rVV10": -0.04}}, {"quantity": "largest rise", "definition": "Each method's own largest rise from one state to a later one, between the reactants and the products, among the states that it calculated. In r²SCAN+rVV10 it's from the adsorbed complex to the saddle.", "eV": {"r²SCAN+rVV10": 0.69, "HSE06-D3(BJ)": 0.69, "rev-vdW-DF2": 0.73, "RPBE": 1.15, "ωB97M-V on a cluster": 0.91}, "agreement": "The slab's 3 methods with dispersion span 0.04 eV, or 6% of r²SCAN+rVV10's value.", "zero_point_term_to_add_eV": {"r²SCAN+rVV10": -0.03}}, {"quantity": "adsorption energy", "definition": "The energy of the adsorbed complex less that of the reactants apart. It's negative where the gas binds, before it reacts. Only places near the reacting sites were searched.", "eV": {"r²SCAN+rVV10": -0.61, "HSE06-D3(BJ)": -0.77, "rev-vdW-DF2": -0.65, "RPBE": 0.24, "ωB97M-V on a cluster": -0.75}, "agreement": "The slab's 3 methods with dispersion agree on the sign, and span 0.16 eV, or 26% of r²SCAN+rVV10's value. RPBE, without dispersion, has the opposite sign to r²SCAN+rVV10.", "zero_point_term_to_add_eV": {"r²SCAN+rVV10": 0.01}}, {"quantity": "reaction energy", "definition": "The energy of the path's end less that of the reactants apart. It's negative where the step releases energy. The product is the minimum in which this path ends, and may not be the lowest.", "eV": {"r²SCAN+rVV10": -2.24, "HSE06-D3(BJ)": -2.37, "rev-vdW-DF2": -2.06, "RPBE": -0.93, "ωB97M-V on a cluster": -2.28}, "agreement": "The slab's 3 methods with dispersion agree on the sign, and span 0.31 eV, or 14% of r²SCAN+rVV10's value. RPBE, without dispersion, has the same sign as r²SCAN+rVV10.", "zero_point_term_to_add_eV": {"r²SCAN+rVV10": 0.02}}], "rate_constants": {"about": "log₁₀ of rates in s⁻¹ over one saddle at one site, by harmonic transition-state theory. Each takes its method's energies, and r²SCAN+rVV10's quantum vibrations of the atoms that the zero-point terms cover, with those under 50 cm⁻¹ raised to that. The spread is that of the methods with dispersion. It isn't the whole error, since tunnelling, other paths, anharmonic motion and the other atoms' entropy are left out. None is given where a barrier is too low for the theory, or from a molecule that the method binds by under 3kT. They haven't been checked against measurements, and aren't rates of growth or etching.", "tables": [{"of": "From the gas over the saddle. It's for a free site and an ideal gas at 1 Torr, and holds while adsorbed molecules mostly desorb again. None is given where they would mostly fill the site.", "rates": [{"celsius": 400, "log10_per_second": {"r²SCAN+rVV10": 0.0, "HSE06-D3(BJ)": 1.2, "rev-vdW-DF2": 0.0, "RPBE": -8.0, "ωB97M-V on a cluster": -0.6}, "spread_in_decades": 1.8}, {"celsius": 600, "log10_per_second": {"r²SCAN+rVV10": 0.3, "HSE06-D3(BJ)": 1.2, "rev-vdW-DF2": 0.3, "RPBE": -5.9, "ωB97M-V on a cluster": -0.1}, "spread_in_decades": 1.3}, {"celsius": 800, "log10_per_second": {"r²SCAN+rVV10": 0.6, "HSE06-D3(BJ)": 1.3, "rev-vdW-DF2": 0.6, "RPBE": -4.5, "ωB97M-V on a cluster": 0.2}, "spread_in_decades": 1.1}, {"celsius": 1000, "log10_per_second": {"r²SCAN+rVV10": 0.8, "HSE06-D3(BJ)": 1.4, "rev-vdW-DF2": 0.8, "RPBE": -3.5, "ωB97M-V on a cluster": 0.4}, "spread_in_decades": 1.0}]}, {"of": "From the adsorbed complex over the saddle. The molecule can desorb instead, so this doesn't rank gases by how readily they react.", "rates": [{"celsius": 400, "log10_per_second": {"r²SCAN+rVV10": 7.2, "HSE06-D3(BJ)": 7.1, "rev-vdW-DF2": 6.9, "RPBE": null, "ωB97M-V on a cluster": 5.5}, "spread_in_decades": 1.7}, {"celsius": 600, "log10_per_second": {"r²SCAN+rVV10": 8.3, "HSE06-D3(BJ)": 8.3, "rev-vdW-DF2": 8.1, "RPBE": null, "ωB97M-V on a cluster": 7.0}, "spread_in_decades": 1.3}, {"celsius": 800, "log10_per_second": {"r²SCAN+rVV10": 9.0, "HSE06-D3(BJ)": 9.0, "rev-vdW-DF2": 8.8, "RPBE": null, "ωB97M-V on a cluster": 8.0}, "spread_in_decades": 1.0}, {"celsius": 1000, "log10_per_second": {"r²SCAN+rVV10": 9.5, "HSE06-D3(BJ)": 9.5, "rev-vdW-DF2": 9.3, "RPBE": null, "ωB97M-V on a cluster": 8.6}, "spread_in_decades": 0.9}]}, {"of": "Backwards from the path's end over the saddle.", "rates": [{"celsius": 400, "log10_per_second": {"r²SCAN+rVV10": -4.0, "HSE06-D3(BJ)": -3.8, "rev-vdW-DF2": -2.7, "RPBE": -2.3, "ωB97M-V on a cluster": -4.9}, "spread_in_decades": 2.2}, {"celsius": 600, "log10_per_second": {"r²SCAN+rVV10": -0.1, "HSE06-D3(BJ)": 0.1, "rev-vdW-DF2": 0.9, "RPBE": 1.3, "ωB97M-V on a cluster": -0.8}, "spread_in_decades": 1.7}, {"celsius": 800, "log10_per_second": {"r²SCAN+rVV10": 2.4, "HSE06-D3(BJ)": 2.5, "rev-vdW-DF2": 3.2, "RPBE": 3.5, "ωB97M-V on a cluster": 1.8}, "spread_in_decades": 1.4}, {"celsius": 1000, "log10_per_second": {"r²SCAN+rVV10": 4.1, "HSE06-D3(BJ)": 4.2, "rev-vdW-DF2": 4.8, "RPBE": 5.0, "ωB97M-V on a cluster": 3.6}, "spread_in_decades": 1.2}]}]}, "notes": ["HSE06-D3(BJ)'s exact exchange is on VASP's coarser grid (PRECFOCK = Fast). "], "states": {"about": "All of these are r²SCAN+rVV10's, unless a key names another method. An atom's number is its place in the cell, and a bonded neighbour is any atom within about 1.3 times the sum of the covalent radii, which at a saddle can be a mere contact. Energies count from the surface before the step, with any arriving gas far away. An imaginary wavenumber is from DFT's curvature along a direction that the optimiser's model gave, so its size is roughly a lower limit. Stiff vibrations are the harmonic ones above 1300 cm⁻¹, of the atoms around the reacting bonds alone. A slab's gap and edges are those of the whole thin slab at its k-points, surface states and underside included, so they aren't the material's own. Those points omit Γ, so they can overstate even the slab's gap, and serve only to compare states. Where a molecule has no bound empty level, its LUMO is a state of its box. The dipole is the whole cell's, and is positive where its positive end is on top. Bader's charges are left out where their basins were doubtful, and on a slab with covalent bonds between like atoms, where their signs can mislead. Hirshfeld's are on another scale, and are usually several times smaller. ", "in_order": [{"state": "the surface before the step", "is": "a minimum", "bonded_neighbours_Å": {"Si11": "Si12 2.30, Si27 2.38, Si23 2.38", "Si12": "Si11 2.30, Si28 2.33, Si24 2.33"}, "hirshfeld_charges_e": {"Si11": -0.05, "Si12": 0.1}, "gap_eV": {"r²SCAN+rVV10": 1.16, "HSE06-D3(BJ)": 1.56}, "band_edges_from_the_vacuum_eV": {"r²SCAN+rVV10": {"highest_filled": -6.06, "lowest_empty": -4.9}, "HSE06-D3(BJ)": {"highest_filled": -6.31, "lowest_empty": -4.75}}, "dipole_e_Å": -1.1}, {"state": "the arriving gas", "is": "a molecule of SiHCl₃", "lengths_Å": {"Si159–H163": 1.47}, "stiff_vibrations_per_cm": [2299], "bonded_neighbours_Å": {"Si159": "H163 1.47, Cl160 2.03, Cl162 2.03, Cl161 2.03", "H163": "Si159 1.47"}, "hirshfeld_charges_e": {"Si159": 0.35, "H163": -0.06}, "homo_lumo_gap_eV": {"r²SCAN+rVV10": 7.49, "HSE06-D3(BJ)": 8.24}}, {"state": "the adsorbed complex", "is": "a minimum off the path, the lowest that was found with the gas whole, which may lie at another site", "energy_eV": -0.61, "lengths_Å": {"Si159–H163": 1.46, "Cl160–Si12": 2.5, "Si159–Si12": 3.69}, "stiff_vibrations_per_cm": [2328], "bonded_neighbours_Å": {"Si12": "Si28 2.35, Si24 2.35, Si11 2.37, Cl160 2.50", "Si159": "H163 1.46, Cl161 2.01, Cl162 2.01, Cl160 2.12", "Cl160": "Si159 2.12, Si12 2.50", "H163": "Si159 1.46"}, "hirshfeld_charges_e": {"Si12": 0.09, "Si159": 0.35, "Cl160": 0.03, "H163": -0.06}, "gap_eV": {"r²SCAN+rVV10": 1.47, "HSE06-D3(BJ)": 1.87}, "dipole_e_Å": -0.72, "other_bonds_since_the_reactants": "Si12–Cl160 formed"}, {"state": "the path's start", "is": "a minimum", "energy_eV": -0.33, "lengths_Å": {"Si159–Si12": 4.06, "H163–Si11": 2.37, "Si159–H163": 1.5}}, {"state": "the saddle", "is": "a saddle", "energy_eV": 0.08, "lengths_Å": {"Si159–Si12": 2.97, "H163–Si11": 1.62, "Si159–H163": 1.67}, "angles_deg": {"H163–Si159–Si12": 77, "Si159–H163–Si11": 121}, "stiff_vibrations_per_cm": [1666], "bonded_neighbours_Å": {"Si11": "H163 1.62, Si23 2.35, Si27 2.35, Si12 2.37, Si159 2.86", "Si12": "Si11 2.37, Si24 2.39, Si28 2.39", "Si159": "H163 1.67, Cl162 2.01, Cl161 2.01, Cl160 2.06, Si11 2.86", "H163": "Si11 1.62, Si159 1.67"}, "hirshfeld_charges_e": {"Si11": 0.07, "Si12": -0.07, "Si159": 0.33, "H163": -0.06}, "gap_eV": {"r²SCAN+rVV10": 1.53, "HSE06-D3(BJ)": 1.94}, "dipole_e_Å": -0.99}, {"state": "the path's end", "is": "a minimum", "energy_eV": -2.24, "lengths_Å": {"Si159–Si12": 2.35, "H163–Si11": 1.49, "Si159–H163": 3.28}, "stiff_vibrations_per_cm": [2199], "bonded_neighbours_Å": {"Si11": "H163 1.49, Si23 2.34, Si27 2.35, Si12 2.41", "Si12": "Si159 2.35, Si28 2.38, Si24 2.38, Si11 2.41", "Si159": "Cl161 2.03, Cl162 2.04, Cl160 2.04, Si12 2.35", "H163": "Si11 1.49"}, "hirshfeld_charges_e": {"Si11": 0.06, "Si12": 0.0, "Si159": 0.26, "H163": -0.07}, "gap_eV": {"r²SCAN+rVV10": 1.84, "HSE06-D3(BJ)": 2.29}, "dipole_e_Å": -1.11}]}, "structures": {"about": "Positions in Å of the reacting groups and the atoms that hold them, with the vacuum along +z. The slab is periodic in its plane, so two bonded atoms may be printed a cell apart. The minima and saddles are r²SCAN+rVV10's.", "the path's start": "Si11 8.77 7.69 14.62; Si12 11.01 7.69 15.24; Si23 7.79 5.74 13.77; Si24 11.42 5.83 13.80; Si27 7.79 9.63 13.77; Si28 11.42 9.55 13.80; Si159 8.36 7.74 18.31; Cl160 6.64 7.77 19.37; Cl161 9.50 9.35 18.73; Cl162 9.43 6.07 18.69; H163 7.99 7.76 16.86", "the saddle": "Si11 8.62 7.69 14.73; Si12 10.93 7.69 15.24; Si23 7.79 5.71 13.75; Si24 11.42 5.82 13.83; Si27 7.79 9.66 13.75; Si28 11.42 9.55 13.83; Si159 9.07 7.68 17.55; Cl160 7.27 7.67 18.56; Cl161 9.95 9.39 18.15; Cl162 9.95 5.97 18.14; H163 8.04 7.68 16.24", "the path's end": "Si11 8.31 7.68 14.95; Si12 10.72 7.69 15.07; Si23 7.78 5.74 13.74; Si24 11.42 5.78 13.83; Si27 7.78 9.62 13.76; Si28 11.41 9.60 13.83; Si159 10.81 7.80 17.42; Cl160 9.61 9.35 17.98; Cl161 12.63 8.07 18.27; Cl162 9.94 6.13 18.20; H163 7.72 7.65 16.32"}, "run_times": ["relaxations with the learned potential PET-MAD and D3(BJ) (158 atoms): 81 s on 8 vCPUs (AMD EPYC).", "search for the step's paths with the learned potential PET-MAD and D3(BJ) (163 atoms): 10,734 s on 16 vCPUs (AMD EPYC).", "single points of a molecule or a capped cluster in HSE06-D3(BJ), ωB97M-V, r²SCAN+rVV10, in a triple-zeta basis, in PySCF, 2 runs (5 to 21 atoms): 25 to 284 s each on 8 vCPUs (AMD EPYC, Intel Xeon).", "single points of a molecule or a capped cluster in HSE06-D3(BJ), ωB97M-V, r²SCAN+rVV10, in a triple-zeta basis, in PySCF, 3 runs (26 atoms): 284 to 388 s each on 16 vCPUs (AMD EPYC)."]}